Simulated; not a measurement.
{"formula": "YSc5", "space_group": "P-62m", "property": "magnetic ground state among collinear orders", "method": {"name": "r²SCAN", "program": "dft", "known_error": "On metals with no moment on V to Ni or in an f shell in our tests, it told rightly whether a magnet has a net moment or is an antiferromagnet in 4 of 7, gave moments to 7 of 18 that have no magnetic order, and made weak magnets' moments several times too large. Its competing phases and elements may have used any of our builds. Put on one zero, their energies agreed within 0.13 meV per atom in nine of ten, but about one magnetic run in fifty ended in another state."}, "notes": ["The moments are spins alone, and a site's is that within a sphere whose radius is about 0.4 of its atom's shortest bond.", "A label such as Sc1 counts that element's sites, in the structure's order.", "r²SCAN can give a metal moments that are too large, or that the real one lacks, and can choose the wrong order."], "caution": "Some of these results are doubtful; see the notes after them.", "structure": {"cell": {"a": 5.807, "c": 5.413}, "sites": [["Y", "1a", 0, 0, 0], ["Sc", "2c", "1/3", "2/3", 0], ["Sc", "3g", 0.3465, 0, 0.5]], "relaxed_in": "r²SCAN", "starting_structure": "a calculated one from the Alexandria database"}, "values": {"magnetic_order": "ferromagnetic", "kind_of_order_is_decided_in_this_method": true, "net_moment_μB_per_formula_unit": 4.08, "magnetisation_T": 0.3, "site_moments_μB": {"Y": 0.3, "Sc1": 0.47, "Sc2": 0.47}, "spin_polarisation_at_fermi_level_percent": -23, "list_of_orders": [{"order": "parallel spins", "energy_meV_per_magnetic_atom": 0}, {"order": "spins opposed in half of the Sc1–Sc2 pairs at 3.31 Å and none of the Sc1–Y pairs at 3.35 Å", "energy_meV_per_magnetic_atom": 12.6}, {"order": "spins opposed in none of the Sc1–Sc2 pairs at 3.31 Å and 1/3 of the Sc1–Y pairs at 3.35 Å (0.3 μB on only 3/5 of the Sc)", "energy_meV_per_magnetic_atom": 22}]}, "ground_state": {"method": "r²SCAN", "program": "dft", "energy_above_hull_meV_per_atom": 22}, "notes_on_the_results": {"notes": ["By their coarse meshes of k-points, the list's energies can be several meV off.", "The polarisation is averaged over about 0.1 eV, and is negative since it favours the minority spin.", "This is the lowest state found from 12 collinear starts. The list's distances and energies, per Y or Sc atom, are from rougher runs with fewer k-points, on the structure relaxed from parallel spins. With the two compared states relaxed and with the full k-points, the best other state lies 12.5 meV per Y or Sc atom higher. The list leaves out further states, from +31 up."]}}